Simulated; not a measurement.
{"material": "amorphous Si₀.₆Ti₀.₄O₂ on GaN", "family": "amorphous insulators on GaN and silicon carbide", "design": {"channel": "GaN", "host": "Si", "guest": "Ti", "share": 0.4, "nitrogen": 0}, "what": "one periodic stack of amorphous Si₀.₆Ti₀.₄O₂ and GaN(0001), with two interfaces", "formula": "Ga120Ti16H18N120O89Si24", "method": "Quenched from the melt with the learned potential PET-MAD, and partly relaxed in r²SCAN with the channel's inner planes held. The barriers use this stack's line-up, HSE06 edges for the channel, and dielectric-dependent PBE0 edges for the vibrating glass. The channel is two mirrored halves, whose backs are capped with hydrogen and face each other across a gap.", "check_against_measurements": {"summary": "Barriers for holes were compared with 18 photoemission values from three groups, mostly of simple oxides on GaN. A change of insulator within one group's values was 0.63 eV off, against 1.03 eV for predicting no change, but among the metal oxides alone it was hardly better than predicting no change. Barriers for electrons failed the same check (1.6 eV off, no better than no change), and oxynitrides, the interface's own dipole and the other properties are unchecked.", "properties": {"barrier for holes": {"bar": "missed, with an error in a change of 0.63 eV, where 0.5 was allowed and predicting no change gives 1.03", "least_change_taken_as_resolved": "0.65 eV"}}, "failed": {"barrier for electrons": "an error in a change of 1.63 eV, against a bar of 0.50 and 1.60 for predicting no change"}}, "known_limit": "Against 12 measured cases on GaN and SiC, ten of this method's conduction edges were within about 0.8 eV, as often high as low. MgO's was about 3 eV too low, and that of an oxide of Al and Ti 1.5 eV too high. So a change in the barrier for electrons between insulators was no better than predicting none.", "caveats": ["By our own rule, a cell is partly crystallised if its cations' strongest Bragg peak is over half a perfect crystal's. Glassy ones have 0.15 to 0.4 of it, and some lie between.", "The hybrid's gaps of these glasses can miss those of real films by about 2 eV either way. Silica's is 9.9 eV against a measured 8.9 (Afanas'ev and Stesmans, 2000), and MgO's barriers on GaN are 2.3 eV for holes and 0.1 for electrons, against a measured 1.2 and 2.8 (Supardan and colleagues, 2019)."], "against_photoemission": "This very pair wasn't compared. In the check's SiO₂ on GaN, the barrier for holes is within 0.1 eV of the median of 2 series of measurements (whose values span 1.2 eV). This design may miss by another amount.", "quench_ps": 13.8, "partly_crystallised": false, "strongest_bragg_peak_of_the_cations": 0.202, "barriers_ev": {"electrons": 1.691, "holes": 2.221}, "r2scan_gap_at_one_k_point_ev": 2.385, "largest_force_left_ev_angstrom": 0.107, "structure_from_learned_potential": {"lattice_angstrom": [[9.567, 5.524, 0.0], [-9.567, 5.524, 0.0], [0.0, 0.0, 48.806]], "sites_fractional": [["Ga", 0.9952, 0.4995, 0.5729], ["Ga", 0.1622, 0.8309, 0.5711], ["Ga", 0.0014, 0.0043, 0.5742], ["Ga", 0.1626, 0.3351, 0.5765], ["Ga", 0.3257, 0.6611, 0.5758], ["Ga", 0.3342, 0.1672, 0.5746], ["Ga", 0.4894, 0.4929, 0.5744], ["Ga", 0.6683, 0.8306, 0.5769], ["Ga", 0.4965, 0.0004, 0.5731], ["Ga", 0.6696, 0.3316, 0.5749], ["Ga", 0.8294, 0.6636, 0.5742], ["Ga", 0.8277, 0.1639, 0.5747], ["N", 0.165, 0.667, 0.56], ["N", 0.3316, 0.0011, 0.5603], ["N", 0.1688, 0.1705, 0.5623], ["N", 0.3273, 0.4978, 0.5607], ["N", 0.4997, 0.8306, 0.5645], ["N", 0.5024, 0.3316, 0.5619], ["N", 0.659, 0.663, 0.5627], ["N", 0.8291, 0.997, 0.5623], ["N", 0.6648, 0.163, 0.5604], ["N", 0.8293, 0.4998, 0.5608], ["N", 0.9938, 0.8342, 0.5614], ["N", 0.9922, 0.3274, 0.5613], ["Ga", 0.167, 0.6664, 0.5209], ["Ga", 0.3336, 0.001, 0.5209], ["Ga", 0.1675, 0.1682, 0.522], ["Ga", 0.332, 0.4995, 0.5217], ["Ga", 0.4999, 0.8321, 0.5227], ["Ga", 0.5009, 0.3332, 0.5219], ["Ga", 0.6651, 0.6661, 0.5222], ["Ga", 0.8322, 0.9996, 0.522], ["Ga", 0.6672, 0.1668, 0.5212], ["Ga", 0.8328, 0.4997, 0.5214], ["Ga", 0.9986, 0.8334, 0.5213], ["Ga", 0.9993, 0.3322, 0.5218], ["N", 0.0, 0.5, 0.5086], ["N", 0.1667, 0.8333, 0.5086], ["N", 0.0, 0.0, 0.5086], ["N", 0.1667, 0.3333, 0.5086], ["N", 0.3333, 0.6667, 0.5086], ["N", 0.3333, 0.1667, 0.5086], ["N", 0.5, 0.5, 0.5086], ["N", 0.6667, 0.8333, 0.5086], ["N", 0.5, 0.0, 0.5086], ["N", 0.6667, 0.3333, 0.5086], ["N", 0.8333, 0.6667, 0.5086], ["N", 0.8333, 0.1667, 0.5086], ["Ga", 0.0, 0.5, 0.4685], ["Ga", 0.1667, 0.8333, 0.4685], ["Ga", 0.0, 0.0, 0.4685], ["Ga", 0.1667, 0.3333, 0.4685], ["Ga", 0.3333, 0.6667, 0.4685], ["Ga", 0.3333, 0.1667, 0.4685], ["Ga", 0.5, 0.5, 0.4685], ["Ga", 0.6667, 0.8333, 0.4685], ["Ga", 0.5, 0.0, 0.4685], ["Ga", 0.6667, 0.3333, 0.4685], ["Ga", 0.8333, 0.6667, 0.4685], ["Ga", 0.8333, 0.1667, 0.4685], ["N", 0.1667, 0.6667, 0.4553], ["N", 0.3333, 1.0, 0.4553], ["N", 0.1667, 0.1667, 0.4553], ["N", 0.3333, 0.5, 0.4553], ["N", 0.5, 0.8333, 0.4553], ["N", 0.5, 0.3333, 0.4553], ["N", 0.6667, 0.6667, 0.4553], ["N", 0.8333, 1.0, 0.4553], ["N", 0.6667, 0.1667, 0.4553], ["N", 0.8333, 0.5, 0.4553], ["N", 0.0, 0.8333, 0.4553], ["N", 1.0, 0.3333, 0.4553], ["Ga", 0.1667, 0.6667, 0.4152], ["Ga", 0.3333, 1.0, 0.4152], ["Ga", 0.1667, 0.1667, 0.4152], ["Ga", 0.3333, 0.5, 0.4152], ["Ga", 0.5, 0.8333, 0.4152], ["Ga", 0.5, 0.3333, 0.4152], ["Ga", 0.6667, 0.6667, 0.4152], ["Ga", 0.8333, 1.0, 0.4152], ["Ga", 0.6667, 0.1667, 0.4152], ["Ga", 0.8333, 0.5, 0.4152], ["Ga", 0.0, 0.8333, 0.4152], ["Ga", 1.0, 0.3333, 0.4152], ["N", 0.0, 0.5, 0.4021], ["N", 0.1667, 0.8333, 0.4021], ["N", 0.0, 0.0, 0.4021], ["N", 0.1667, 0.3333, 0.4021], ["N", 0.3333, 0.6667, 0.4021], ["N", 0.3333, 0.1667, 0.4021], ["N", 0.5, 0.5, 0.4021], ["N", 0.6667, 0.8333, 0.4021], ["N", 0.5, 0.0, 0.4021], ["N", 0.6667, 0.3333, 0.4021], ["N", 0.8333, 0.6667, 0.4021], ["N", 0.8333, 0.1667, 0.4021], ["Ga", 0.0, 0.5, 0.362], ["Ga", 0.1667, 0.8333, 0.362], ["Ga", 0.0, 0.0, 0.362], ["Ga", 0.1667, 0.3333, 0.362], ["Ga", 0.3333, 0.6667, 0.362], ["Ga", 0.3333, 0.1667, 0.362], ["Ga", 0.5, 0.5, 0.362], ["Ga", 0.6667, 0.8333, 0.362], ["Ga", 0.5, 0.0, 0.362], ["Ga", 0.6667, 0.3333, 0.362], ["Ga", 0.8333, 0.6667, 0.362], ["Ga", 0.8333, 0.1667, 0.362], ["N", 0.1667, 0.6667, 0.3489], ["N", 0.3333, 1.0, 0.3489], ["N", 0.1667, 0.1667, 0.3489], ["N", 0.3333, 0.5, 0.3489], ["N", 0.5, 0.8333, 0.3489], ["N", 0.5, 0.3333, 0.3489], ["N", 0.6667, 0.6667, 0.3489], ["N", 0.8333, 1.0, 0.3489], ["N", 0.6667, 0.1667, 0.3489], ["N", 0.8333, 0.5, 0.3489], ["N", 0.0, 0.8333, 0.3489], ["N", 1.0, 0.3333, 0.3489], ["H", 0.3333, 1.0, 0.328], ["H", 0.1667, 0.1667, 0.328], ["H", 0.3333, 0.5, 0.328], ["H", 0.5, 0.8333, 0.328], ["H", 0.6667, 0.6667, 0.328], ["H", 0.6667, 0.1667, 0.328], ["H", 0.8333, 0.5, 0.328], ["H", 0.0, 0.8333, 0.328], ["H", 1.0, 0.3333, 0.328], ["Ga", 0.005, 0.504, 0.0017], ["Ga", 0.1644, 0.8289, 0.9983], ["Ga", 0.0141, 0.0033, 0.9988], ["Ga", 0.1741, 0.3347, 0.003], ["Ga", 0.3348, 0.6686, 0.0001], ["Ga", 0.3388, 0.1679, 0.9999], ["Ga", 0.497, 0.5, 0.0012], ["Ga", 0.6658, 0.8401, 0.001], ["Ga", 0.499, 0.0023, 0.9981], ["Ga", 0.6675, 0.3471, 0.9998], ["Ga", 0.8368, 0.6682, 0.0007], ["Ga", 0.8461, 0.1782, 0.9988], ["N", 0.1703, 0.6701, 0.014], ["N", 0.3314, 0.9956, 0.0121], ["N", 0.1739, 0.1669, 0.0146], ["N", 0.3354, 0.5048, 0.0145], ["N", 0.5013, 0.8377, 0.0135], ["N", 0.5002, 0.3376, 0.0145], ["N", 0.6691, 0.6722, 0.0124], ["N", 0.8411, 0.0064, 0.01], ["N", 0.6724, 0.1743, 0.0096], ["N", 0.8399, 0.5049, 0.0146], ["N", 0.0033, 0.8346, 0.0134], ["N", 0.0053, 0.3361, 0.0139], ["Ga", 0.1675, 0.6679, 0.0533], ["Ga", 0.3324, 0.9985, 0.0524], ["Ga", 0.1681, 0.166, 0.0537], ["Ga", 0.3339, 0.5012, 0.0538], ["Ga", 0.4993, 0.8336, 0.0532], ["Ga", 0.4996, 0.3336, 0.0537], ["Ga", 0.6672, 0.6671, 0.0529], ["Ga", 0.8354, 0.0012, 0.0524], ["Ga", 0.6672, 0.1677, 0.0519], ["Ga", 0.8343, 0.5008, 0.0537], ["Ga", 0.0013, 0.8336, 0.053], ["Ga", 0.0006, 0.3338, 0.0537], ["N", 0.0, 0.5, 0.0663], ["N", 0.1667, 0.8333, 0.0663], ["N", 0.0, 0.0, 0.0663], ["N", 0.1667, 0.3333, 0.0663], ["N", 0.3333, 0.6667, 0.0663], ["N", 0.3333, 0.1667, 0.0663], ["N", 0.5, 0.5, 0.0663], ["N", 0.6667, 0.8333, 0.0663], ["N", 0.5, 0.0, 0.0663], ["N", 0.6667, 0.3333, 0.0663], ["N", 0.8333, 0.6667, 0.0663], ["N", 0.8333, 0.1667, 0.0663], ["Ga", 0.0, 0.5, 0.1064], ["Ga", 0.1667, 0.8333, 0.1064], ["Ga", 0.0, 0.0, 0.1064], ["Ga", 0.1667, 0.3333, 0.1064], ["Ga", 0.3333, 0.6667, 0.1064], ["Ga", 0.3333, 0.1667, 0.1064], ["Ga", 0.5, 0.5, 0.1064], ["Ga", 0.6667, 0.8333, 0.1064], ["Ga", 0.5, 0.0, 0.1064], ["Ga", 0.6667, 0.3333, 0.1064], ["Ga", 0.8333, 0.6667, 0.1064], ["Ga", 0.8333, 0.1667, 0.1064], ["N", 0.1667, 0.6667, 0.1195], ["N", 0.3333, 1.0, 0.1195], ["N", 0.1667, 0.1667, 0.1195], ["N", 0.3333, 0.5, 0.1195], ["N", 0.5, 0.8333, 0.1195], ["N", 0.5, 0.3333, 0.1195], ["N", 0.6667, 0.6667, 0.1195], ["N", 0.8333, 1.0, 0.1195], ["N", 0.6667, 0.1667, 0.1195], ["N", 0.8333, 0.5, 0.1195], ["N", 0.0, 0.8333, 0.1195], ["N", 1.0, 0.3333, 0.1195], ["Ga", 0.1667, 0.6667, 0.1596], ["Ga", 0.3333, 1.0, 0.1596], ["Ga", 0.1667, 0.1667, 0.1596], ["Ga", 0.3333, 0.5, 0.1596], ["Ga", 0.5, 0.8333, 0.1596], ["Ga", 0.5, 0.3333, 0.1596], ["Ga", 0.6667, 0.6667, 0.1596], ["Ga", 0.8333, 1.0, 0.1596], ["Ga", 0.6667, 0.1667, 0.1596], ["Ga", 0.8333, 0.5, 0.1596], ["Ga", 0.0, 0.8333, 0.1596], ["Ga", 1.0, 0.3333, 0.1596], ["N", 0.0, 0.5, 0.1728], ["N", 0.1667, 0.8333, 0.1728], ["N", 0.0, 0.0, 0.1728], ["N", 0.1667, 0.3333, 0.1728], ["N", 0.3333, 0.6667, 0.1728], ["N", 0.3333, 0.1667, 0.1728], ["N", 0.5, 0.5, 0.1728], ["N", 0.6667, 0.8333, 0.1728], ["N", 0.5, 0.0, 0.1728], ["N", 0.6667, 0.3333, 0.1728], ["N", 0.8333, 0.6667, 0.1728], ["N", 0.8333, 0.1667, 0.1728], ["Ga", 0.0, 0.5, 0.2129], ["Ga", 0.1667, 0.8333, 0.2129], ["Ga", 0.0, 0.0, 0.2129], ["Ga", 0.1667, 0.3333, 0.2129], ["Ga", 0.3333, 0.6667, 0.2129], ["Ga", 0.3333, 0.1667, 0.2129], ["Ga", 0.5, 0.5, 0.2129], ["Ga", 0.6667, 0.8333, 0.2129], ["Ga", 0.5, 0.0, 0.2129], ["Ga", 0.6667, 0.3333, 0.2129], ["Ga", 0.8333, 0.6667, 0.2129], ["Ga", 0.8333, 0.1667, 0.2129], ["N", 0.1667, 0.6667, 0.226], ["N", 0.3333, 1.0, 0.226], ["N", 0.1667, 0.1667, 0.226], ["N", 0.3333, 0.5, 0.226], ["N", 0.5, 0.8333, 0.226], ["N", 0.5, 0.3333, 0.226], ["N", 0.6667, 0.6667, 0.226], ["N", 0.8333, 1.0, 0.226], ["N", 0.6667, 0.1667, 0.226], ["N", 0.8333, 0.5, 0.226], ["N", 0.0, 0.8333, 0.226], ["N", 1.0, 0.3333, 0.226], ["H", 0.3333, 1.0, 0.2469], ["H", 0.1667, 0.1667, 0.2469], ["H", 0.3333, 0.5, 0.2469], ["H", 0.5, 0.8333, 0.2469], ["H", 0.6667, 0.6667, 0.2469], ["H", 0.6667, 0.1667, 0.2469], ["H", 0.8333, 0.5, 0.2469], ["H", 0.0, 0.8333, 0.2469], ["H", 1.0, 0.3333, 0.2469], ["Ti", 0.6553, 0.4749, 0.6726], ["O", 0.8213, 0.1738, 0.7142], ["Ti", 0.4414, 0.1913, 0.931], ["O", 0.9901, 0.0837, 0.7179], ["O", 0.5984, 0.9394, 0.7335], ["O", 0.1504, 0.2494, 0.7592], ["O", 0.6867, 0.1955, 0.8642], ["O", 0.5303, 0.4986, 0.8736], ["O", 0.0154, 0.8914, 0.9175], ["O", 0.8297, 0.401, 0.749], ["O", 0.8469, 0.5606, 0.925], ["O", 0.9988, 0.0596, 0.6106], ["Si", 0.0656, 0.8575, 0.7332], ["O", 0.1422, 0.4305, 0.9264], ["O", 0.6158, 0.1335, 0.6573], ["Ti", 0.9786, 0.7391, 0.9375], ["Ti", 0.202, 0.6471, 0.7301], ["Si", 0.5695, 0.9112, 0.9413], ["O", 0.505, 0.4184, 0.695], ["Si", 0.1038, 0.0457, 0.932], ["O", 0.1707, 0.8695, 0.6076], ["O", 0.3768, 0.6991, 0.7282], ["O", 0.8314, 0.7035, 0.8691], ["O", 0.2473, 0.3313, 0.8554], ["O", 0.0204, 0.8496, 0.7009], ["Si", 0.0834, 0.2861, 0.9427], ["O", 0.9119, 0.8595, 0.6505], ["Si", 0.6736, 0.1036, 0.7322], ["O", 0.1553, 0.7808, 0.7385], ["O", 0.1878, 0.3085, 0.967], ["O", 0.1554, 0.0195, 0.7426], ["O", 0.7288, 0.3385, 0.8004], ["Si", 0.5273, 0.117, 0.8753], ["Si", 0.8705, 0.0726, 0.6978], ["O", 0.3112, 0.664, 0.963], ["O", 0.1128, 0.5025, 0.6547], ["Si", 0.7945, 0.2981, 0.7751], ["O", 0.1778, 0.9626, 0.658], ["O", 0.5714, 0.3752, 0.9228], ["O", 0.9654, 0.2462, 0.8477], ["Si", 0.03, 0.839, 0.6683], ["O", 0.2262, 0.7109, 0.6885], ["O", 0.7242, 0.8382, 0.6176], ["O", 0.3422, 0.1706, 0.6139], ["Si", 0.1291, 0.3689, 0.8456], ["O", 0.1196, 0.7758, 0.9607], ["O", 0.075, 0.7012, 0.8579], ["Ti", 0.822, 0.4098, 0.7109], ["O", 0.7678, 0.5432, 0.7121], ["O", 0.5905, 0.7895, 0.8697], ["O", 0.7643, 0.3887, 0.6758], ["Si", 0.9048, 0.6252, 0.8538], ["O", 0.3035, 0.2973, 0.6569], ["Si", 0.1383, 0.1518, 0.7336], ["O", 0.8475, 0.6115, 0.8224], ["O", 0.4297, 0.1795, 0.9673], ["Ti", 0.1128, 0.3707, 0.7788], ["O", 0.4776, 0.7468, 0.6771], ["Ti", 0.6607, 0.6759, 0.8797], ["Ti", 0.689, 0.476, 0.8059], ["Si", 0.4052, 0.3239, 0.6305], ["O", 0.7258, 0.2846, 0.9447], ["O", 0.2895, 0.6261, 0.6119], ["O", 0.5181, 0.4046, 0.8227], ["O", 0.8496, 0.468, 0.8648], ["Ti", 0.4215, 0.3434, 0.8542], ["O", 0.6706, 0.5363, 0.773], ["O", 0.6339, 0.8277, 0.9609], ["Si", 0.7174, 0.4268, 0.9391], ["O", 0.0492, 0.1528, 0.9235], ["O", 0.1264, 0.6619, 0.9087], ["O", 0.8454, 0.7355, 0.9637], ["O", 0.4086, 0.1606, 0.681], ["Si", 0.5246, 0.1165, 0.6851], ["O", 0.4957, 0.967, 0.9616], ["Si", 0.4714, 0.8228, 0.8811], ["O", 0.6289, 0.6874, 0.7289], ["Ti", 0.8699, 0.3132, 0.8687], ["O", 0.6954, 0.4675, 0.97], ["O", 0.883, 0.2797, 0.9049], ["O", 0.6109, 0.1884, 0.7137], ["O", 0.4987, 0.0422, 0.6104], ["O", 0.0118, 0.5119, 0.6092], ["O", 0.0148, 0.5154, 0.7037], ["Si", 0.6488, 0.1563, 0.6246], ["O", 0.6784, 0.1469, 0.7636], ["Si", 0.3624, 0.2788, 0.6863], ["O", 0.0993, 0.4761, 0.8659], ["O", 0.1726, 0.4238, 0.8142], ["Si", 0.0776, 0.5961, 0.6742], ["O", 0.129, 0.3511, 0.6126], ["O", 0.9185, 0.226, 0.9573], ["O", 0.5547, 0.3642, 0.6442], ["Si", 0.8038, 0.2058, 0.9326], ["O", 0.7413, 0.9174, 0.6943], ["O", 0.4298, 0.4447, 0.6096], ["Ti", 0.6538, 0.6686, 0.9519], ["O", 0.4739, 0.9563, 0.8669], ["O", 0.9284, 0.2863, 0.7839], ["Si", 0.7743, 0.7346, 0.6332], ["Si", 0.1394, 0.4974, 0.6217], ["O", 0.1468, 0.5135, 0.757], ["O", 0.0042, 0.6807, 0.662], ["Si", 0.3794, 0.8133, 0.6739], ["Ti", 0.1577, 0.5895, 0.9424], ["O", 0.0103, 0.5014, 0.9644], ["O", 0.4444, 0.9535, 0.6926], ["O", 0.7115, 0.0406, 0.9289], ["O", 0.9265, 0.1242, 0.6664], ["O", 0.9179, 0.7776, 0.7495], ["Ti", 0.2961, 0.9751, 0.6305], ["O", 0.4949, 0.5362, 0.9643], ["O", 0.704, 0.305, 0.6105], ["O", 0.6637, 0.6888, 0.9164], ["O", 0.4805, 0.8244, 0.9148], ["O", 0.2538, 0.2413, 0.7106], ["Ti", 0.7447, 0.6351, 0.742], ["Ti", 0.5677, 0.7917, 0.7116], ["O", 0.7706, 0.112, 0.6152], ["O", 0.4425, 0.1928, 0.8637], ["O", 0.3436, 0.8505, 0.6447], ["O", 0.6819, 0.6379, 0.6578], ["O", 0.0889, 0.0166, 0.9646], ["Ti", 0.8708, 0.0272, 0.6341], ["Si", 0.1544, 0.6384, 0.8768], ["O", 0.3189, 0.699, 0.872], ["O", 0.2631, 0.122, 0.9206], ["O", 0.8137, 0.6548, 0.6112], ["O", 0.5127, 0.1095, 0.9085]]}, "structure_after_r2scan": {"lattice_angstrom": [[9.567, 5.524, 0.0], [-9.567, 5.524, 0.0], [0.0, 0.0, 48.806]], "sites_fractional": [["Ga", 0.9972, 0.4999, 0.5735], ["Ga", 0.1637, 0.8309, 0.5716], ["Ga", 0.0038, 0.0054, 0.5744], ["Ga", 0.1644, 0.3359, 0.5768], ["Ga", 0.3276, 0.6615, 0.5761], ["Ga", 0.336, 0.1674, 0.5749], ["Ga", 0.4908, 0.4925, 0.5748], ["Ga", 0.6708, 0.8311, 0.5772], ["Ga", 0.4984, 0.0007, 0.5733], ["Ga", 0.6717, 0.3316, 0.5751], ["Ga", 0.8313, 0.6639, 0.5747], ["Ga", 0.8298, 0.1644, 0.5749], ["N", 0.1667, 0.6674, 0.5603], ["N", 0.333, 0.0011, 0.5606], ["N", 0.1711, 0.1716, 0.5625], ["N", 0.3292, 0.4983, 0.561], ["N", 0.5017, 0.831, 0.5646], ["N", 0.5041, 0.3315, 0.5621], ["N", 0.6608, 0.6629, 0.563], ["N", 0.8313, 0.9976, 0.5624], ["N", 0.6666, 0.1632, 0.5605], ["N", 0.8316, 0.5002, 0.5612], ["N", 0.9956, 0.8347, 0.5617], ["N", 0.9943, 0.3284, 0.5615], ["Ga", 0.1671, 0.6664, 0.5212], ["Ga", 0.3338, 0.0011, 0.5211], ["Ga", 0.1677, 0.1685, 0.5222], ["Ga", 0.332, 0.4994, 0.5218], ["Ga", 0.5, 0.8322, 0.5227], ["Ga", 0.5009, 0.3332, 0.5221], ["Ga", 0.6651, 0.6661, 0.5224], ["Ga", 0.8324, 0.9998, 0.522], ["Ga", 0.6674, 0.1668, 0.5212], ["Ga", 0.8329, 0.4998, 0.5216], ["Ga", 0.9987, 0.8335, 0.5215], ["Ga", 0.9994, 0.3321, 0.5219], ["N", 0.0, 0.5, 0.5086], ["N", 0.1667, 0.8333, 0.5086], ["N", 0.0, 0.0, 0.5086], ["N", 0.1667, 0.3333, 0.5086], ["N", 0.3333, 0.6667, 0.5086], ["N", 0.3333, 0.1667, 0.5086], ["N", 0.5, 0.5, 0.5086], ["N", 0.6667, 0.8333, 0.5086], ["N", 0.5, 0.0, 0.5086], ["N", 0.6667, 0.3333, 0.5086], ["N", 0.8333, 0.6667, 0.5086], ["N", 0.8333, 0.1667, 0.5086], ["Ga", 0.0, 0.5, 0.4685], ["Ga", 0.1667, 0.8333, 0.4685], ["Ga", 0.0, 0.0, 0.4685], ["Ga", 0.1667, 0.3333, 0.4685], ["Ga", 0.3333, 0.6667, 0.4685], ["Ga", 0.3333, 0.1667, 0.4685], ["Ga", 0.5, 0.5, 0.4685], ["Ga", 0.6667, 0.8333, 0.4685], ["Ga", 0.5, 0.0, 0.4685], ["Ga", 0.6667, 0.3333, 0.4685], ["Ga", 0.8333, 0.6667, 0.4685], ["Ga", 0.8333, 0.1667, 0.4685], ["N", 0.1667, 0.6667, 0.4553], ["N", 0.3333, 1.0, 0.4553], ["N", 0.1667, 0.1667, 0.4553], ["N", 0.3333, 0.5, 0.4553], ["N", 0.5, 0.8333, 0.4553], ["N", 0.5, 0.3333, 0.4553], ["N", 0.6667, 0.6667, 0.4553], ["N", 0.8333, 1.0, 0.4553], ["N", 0.6667, 0.1667, 0.4553], ["N", 0.8333, 0.5, 0.4553], ["N", 0.0, 0.8333, 0.4553], ["N", 1.0, 0.3333, 0.4553], ["Ga", 0.1667, 0.6667, 0.4152], ["Ga", 0.3333, 1.0, 0.4152], ["Ga", 0.1667, 0.1667, 0.4152], ["Ga", 0.3333, 0.5, 0.4152], ["Ga", 0.5, 0.8333, 0.4152], ["Ga", 0.5, 0.3333, 0.4152], ["Ga", 0.6667, 0.6667, 0.4152], ["Ga", 0.8333, 1.0, 0.4152], ["Ga", 0.6667, 0.1667, 0.4152], ["Ga", 0.8333, 0.5, 0.4152], ["Ga", 0.0, 0.8333, 0.4152], ["Ga", 1.0, 0.3333, 0.4152], ["N", 0.0, 0.5, 0.4021], ["N", 0.1667, 0.8333, 0.4021], ["N", 0.0, 0.0, 0.4021], ["N", 0.1667, 0.3333, 0.4021], ["N", 0.3333, 0.6667, 0.4021], ["N", 0.3333, 0.1667, 0.4021], ["N", 0.5, 0.5, 0.4021], ["N", 0.6667, 0.8333, 0.4021], ["N", 0.5, 0.0, 0.4021], ["N", 0.6667, 0.3333, 0.4021], ["N", 0.8333, 0.6667, 0.4021], ["N", 0.8333, 0.1667, 0.4021], ["Ga", 0.0, 0.5, 0.362], ["Ga", 0.1667, 0.8333, 0.362], ["Ga", 0.0, 0.0, 0.362], ["Ga", 0.1667, 0.3333, 0.362], ["Ga", 0.3333, 0.6667, 0.362], ["Ga", 0.3333, 0.1667, 0.362], ["Ga", 0.5, 0.5, 0.362], ["Ga", 0.6667, 0.8333, 0.362], ["Ga", 0.5, 0.0, 0.362], ["Ga", 0.6667, 0.3333, 0.362], ["Ga", 0.8333, 0.6667, 0.362], ["Ga", 0.8333, 0.1667, 0.362], ["N", 0.1667, 0.6667, 0.3489], ["N", 0.3333, 1.0, 0.3489], ["N", 0.1667, 0.1667, 0.3489], ["N", 0.3333, 0.5, 0.3489], ["N", 0.5, 0.8333, 0.3489], ["N", 0.5, 0.3333, 0.3489], ["N", 0.6667, 0.6667, 0.3489], ["N", 0.8333, 1.0, 0.3489], ["N", 0.6667, 0.1667, 0.3489], ["N", 0.8333, 0.5, 0.3489], ["N", 0.0, 0.8333, 0.3489], ["N", 1.0, 0.3333, 0.3489], ["H", 0.3333, 1.0, 0.328], ["H", 0.1667, 0.1667, 0.328], ["H", 0.3333, 0.5, 0.328], ["H", 0.5, 0.8333, 0.328], ["H", 0.6667, 0.6667, 0.328], ["H", 0.6667, 0.1667, 0.328], ["H", 0.8333, 0.5, 0.328], ["H", 0.0, 0.8333, 0.328], ["H", 1.0, 0.3333, 0.328], ["Ga", 0.0028, 0.5019, 0.0018], ["Ga", 0.1615, 0.8265, 0.9982], ["Ga", 0.0114, 0.0012, 0.9989], ["Ga", 0.1716, 0.3316, 0.0027], ["Ga", 0.3316, 0.666, 0.0], ["Ga", 0.3369, 0.1654, 0.9997], ["Ga", 0.4943, 0.4972, 0.0012], ["Ga", 0.6632, 0.8377, 0.0009], ["Ga", 0.4965, 0.9996, 0.998], ["Ga", 0.6654, 0.3442, 0.9998], ["Ga", 0.8335, 0.6654, 0.0005], ["Ga", 0.8438, 0.1762, 0.9988], ["N", 0.168, 0.6683, 0.014], ["N", 0.3292, 0.9931, 0.0121], ["N", 0.1722, 0.1646, 0.0145], ["N", 0.3327, 0.5023, 0.0143], ["N", 0.4986, 0.835, 0.0134], ["N", 0.4984, 0.3352, 0.0145], ["N", 0.6666, 0.6702, 0.0125], ["N", 0.8386, 0.0042, 0.0101], ["N", 0.67, 0.1717, 0.0097], ["N", 0.8376, 0.5029, 0.0145], ["N", 0.0004, 0.8321, 0.0133], ["N", 0.0037, 0.3342, 0.0138], ["Ga", 0.1673, 0.6678, 0.0533], ["Ga", 0.3321, 0.9984, 0.0523], ["Ga", 0.1681, 0.166, 0.0535], ["Ga", 0.3337, 0.5011, 0.0537], ["Ga", 0.499, 0.8334, 0.0531], ["Ga", 0.4994, 0.3334, 0.0536], ["Ga", 0.667, 0.667, 0.053], ["Ga", 0.8353, 0.0012, 0.0524], ["Ga", 0.6671, 0.1676, 0.0519], ["Ga", 0.8343, 0.5008, 0.0537], ["Ga", 0.0011, 0.8333, 0.0528], ["Ga", 0.0005, 0.3338, 0.0536], ["N", 0.0, 0.5, 0.0663], ["N", 0.1667, 0.8333, 0.0663], ["N", 0.0, 0.0, 0.0663], ["N", 0.1667, 0.3333, 0.0663], ["N", 0.3333, 0.6667, 0.0663], ["N", 0.3333, 0.1667, 0.0663], ["N", 0.5, 0.5, 0.0663], ["N", 0.6667, 0.8333, 0.0663], ["N", 0.5, 0.0, 0.0663], ["N", 0.6667, 0.3333, 0.0663], ["N", 0.8333, 0.6667, 0.0663], ["N", 0.8333, 0.1667, 0.0663], ["Ga", 0.0, 0.5, 0.1064], ["Ga", 0.1667, 0.8333, 0.1064], ["Ga", 0.0, 0.0, 0.1064], ["Ga", 0.1667, 0.3333, 0.1064], ["Ga", 0.3333, 0.6667, 0.1064], ["Ga", 0.3333, 0.1667, 0.1064], ["Ga", 0.5, 0.5, 0.1064], ["Ga", 0.6667, 0.8333, 0.1064], ["Ga", 0.5, 0.0, 0.1064], ["Ga", 0.6667, 0.3333, 0.1064], ["Ga", 0.8333, 0.6667, 0.1064], ["Ga", 0.8333, 0.1667, 0.1064], ["N", 0.1667, 0.6667, 0.1195], ["N", 0.3333, 1.0, 0.1195], ["N", 0.1667, 0.1667, 0.1195], ["N", 0.3333, 0.5, 0.1195], ["N", 0.5, 0.8333, 0.1195], ["N", 0.5, 0.3333, 0.1195], ["N", 0.6667, 0.6667, 0.1195], ["N", 0.8333, 1.0, 0.1195], ["N", 0.6667, 0.1667, 0.1195], ["N", 0.8333, 0.5, 0.1195], ["N", 0.0, 0.8333, 0.1195], ["N", 1.0, 0.3333, 0.1195], ["Ga", 0.1667, 0.6667, 0.1596], ["Ga", 0.3333, 1.0, 0.1596], ["Ga", 0.1667, 0.1667, 0.1596], ["Ga", 0.3333, 0.5, 0.1596], ["Ga", 0.5, 0.8333, 0.1596], ["Ga", 0.5, 0.3333, 0.1596], ["Ga", 0.6667, 0.6667, 0.1596], ["Ga", 0.8333, 1.0, 0.1596], ["Ga", 0.6667, 0.1667, 0.1596], ["Ga", 0.8333, 0.5, 0.1596], ["Ga", 0.0, 0.8333, 0.1596], ["Ga", 1.0, 0.3333, 0.1596], ["N", 0.0, 0.5, 0.1728], ["N", 0.1667, 0.8333, 0.1728], ["N", 0.0, 0.0, 0.1728], ["N", 0.1667, 0.3333, 0.1728], ["N", 0.3333, 0.6667, 0.1728], ["N", 0.3333, 0.1667, 0.1728], ["N", 0.5, 0.5, 0.1728], ["N", 0.6667, 0.8333, 0.1728], ["N", 0.5, 0.0, 0.1728], ["N", 0.6667, 0.3333, 0.1728], ["N", 0.8333, 0.6667, 0.1728], ["N", 0.8333, 0.1667, 0.1728], ["Ga", 0.0, 0.5, 0.2129], ["Ga", 0.1667, 0.8333, 0.2129], ["Ga", 0.0, 0.0, 0.2129], ["Ga", 0.1667, 0.3333, 0.2129], ["Ga", 0.3333, 0.6667, 0.2129], ["Ga", 0.3333, 0.1667, 0.2129], ["Ga", 0.5, 0.5, 0.2129], ["Ga", 0.6667, 0.8333, 0.2129], ["Ga", 0.5, 0.0, 0.2129], ["Ga", 0.6667, 0.3333, 0.2129], ["Ga", 0.8333, 0.6667, 0.2129], ["Ga", 0.8333, 0.1667, 0.2129], ["N", 0.1667, 0.6667, 0.226], ["N", 0.3333, 1.0, 0.226], ["N", 0.1667, 0.1667, 0.226], ["N", 0.3333, 0.5, 0.226], ["N", 0.5, 0.8333, 0.226], ["N", 0.5, 0.3333, 0.226], ["N", 0.6667, 0.6667, 0.226], ["N", 0.8333, 1.0, 0.226], ["N", 0.6667, 0.1667, 0.226], ["N", 0.8333, 0.5, 0.226], ["N", 0.0, 0.8333, 0.226], ["N", 1.0, 0.3333, 0.226], ["H", 0.3333, 1.0, 0.2469], ["H", 0.1667, 0.1667, 0.2469], ["H", 0.3333, 0.5, 0.2469], ["H", 0.5, 0.8333, 0.2469], ["H", 0.6667, 0.6667, 0.2469], ["H", 0.6667, 0.1667, 0.2469], ["H", 0.8333, 0.5, 0.2469], ["H", 0.0, 0.8333, 0.2469], ["H", 1.0, 0.3333, 0.2469], ["Ti", 0.6586, 0.4767, 0.6727], ["O", 0.8249, 0.1728, 0.7144], ["Ti", 0.4351, 0.1855, 0.9307], ["O", 0.9935, 0.083, 0.7182], ["O", 0.6011, 0.9387, 0.7336], ["O", 0.1518, 0.2487, 0.7595], ["O", 0.6764, 0.184, 0.8639], ["O", 0.5215, 0.4887, 0.8738], ["O", 0.0087, 0.8848, 0.9176], ["O", 0.8317, 0.401, 0.7492], ["O", 0.8416, 0.5538, 0.925], ["O", 0.0042, 0.0601, 0.611], ["Si", 0.0685, 0.8576, 0.7338], ["O", 0.1361, 0.4244, 0.9262], ["O", 0.6191, 0.1334, 0.6575], ["Ti", 0.973, 0.7327, 0.9377], ["Ti", 0.206, 0.6489, 0.7306], ["Si", 0.5633, 0.9038, 0.9413], ["O", 0.5086, 0.4186, 0.6953], ["Si", 0.0975, 0.0397, 0.9319], ["O", 0.1739, 0.8687, 0.6081], ["O", 0.3807, 0.7015, 0.7284], ["O", 0.8222, 0.6939, 0.8696], ["O", 0.2391, 0.3221, 0.8556], ["O", 0.0247, 0.8507, 0.7014], ["Si", 0.0776, 0.2801, 0.9425], ["O", 0.9175, 0.8615, 0.651], ["Si", 0.6769, 0.1028, 0.7324], ["O", 0.1586, 0.7813, 0.7391], ["O", 0.1821, 0.3027, 0.9667], ["O", 0.1582, 0.0193, 0.7433], ["O", 0.7272, 0.3358, 0.8006], ["Si", 0.5178, 0.1067, 0.8754], ["Si", 0.8749, 0.0725, 0.6979], ["O", 0.3068, 0.6589, 0.9629], ["O", 0.1167, 0.5035, 0.6552], ["Si", 0.795, 0.2972, 0.7753], ["O", 0.1838, 0.964, 0.6585], ["O", 0.5662, 0.369, 0.9225], ["O", 0.9577, 0.2374, 0.8471], ["Si", 0.0355, 0.8409, 0.6688], ["O", 0.2308, 0.7119, 0.6888], ["O", 0.7295, 0.841, 0.6181], ["O", 0.3452, 0.1705, 0.6143], ["Si", 0.1214, 0.3605, 0.8457], ["O", 0.1151, 0.7707, 0.9607], ["O", 0.0649, 0.6909, 0.8582], ["Ti", 0.8254, 0.411, 0.7113], ["O", 0.7712, 0.5441, 0.7123], ["O", 0.5807, 0.7802, 0.8696], ["O", 0.7684, 0.3909, 0.676], ["Si", 0.8947, 0.6152, 0.8541], ["O", 0.3064, 0.2967, 0.6574], ["Si", 0.1412, 0.1512, 0.734], ["O", 0.8387, 0.6046, 0.8227], ["O", 0.4269, 0.1764, 0.9671], ["Ti", 0.1134, 0.37, 0.779], ["O", 0.4811, 0.7459, 0.6772], ["Ti", 0.6512, 0.6672, 0.8795], ["Ti", 0.6819, 0.47, 0.8059], ["Si", 0.4074, 0.3234, 0.6308], ["O", 0.7198, 0.2775, 0.9445], ["O", 0.2915, 0.6286, 0.6123], ["O", 0.5101, 0.3951, 0.8225], ["O", 0.8389, 0.4572, 0.8648], ["Ti", 0.4137, 0.3343, 0.8541], ["O", 0.6684, 0.5325, 0.7728], ["O", 0.6283, 0.8214, 0.9609], ["Si", 0.7116, 0.4199, 0.9389], ["O", 0.0427, 0.1466, 0.9233], ["O", 0.1168, 0.6525, 0.9089], ["O", 0.8406, 0.7317, 0.9636], ["O", 0.4123, 0.1602, 0.6814], ["Si", 0.5283, 0.116, 0.6852], ["O", 0.4909, 0.9611, 0.9615], ["Si", 0.4615, 0.8126, 0.8813], ["O", 0.6315, 0.6872, 0.7292], ["Ti", 0.8599, 0.3022, 0.8682], ["O", 0.6909, 0.4619, 0.9697], ["O", 0.876, 0.2716, 0.9045], ["O", 0.6153, 0.1883, 0.7137], ["O", 0.5017, 0.0414, 0.6106], ["O", 0.0136, 0.5116, 0.6099], ["O", 0.0187, 0.5168, 0.7041], ["Si", 0.6517, 0.1564, 0.6247], ["O", 0.6804, 0.1461, 0.7637], ["Si", 0.366, 0.2785, 0.6867], ["O", 0.0904, 0.4662, 0.8662], ["O", 0.169, 0.4198, 0.8146], ["Si", 0.0819, 0.5972, 0.6746], ["O", 0.1333, 0.3528, 0.613], ["O", 0.9126, 0.2195, 0.957], ["O", 0.5569, 0.364, 0.6446], ["Si", 0.7974, 0.1984, 0.9322], ["O", 0.7458, 0.9176, 0.694], ["O", 0.4315, 0.444, 0.61], ["Ti", 0.6485, 0.6619, 0.9518], ["O", 0.4629, 0.9454, 0.8671], ["O", 0.929, 0.2855, 0.7842], ["Si", 0.7793, 0.7375, 0.6336], ["Si", 0.1424, 0.4986, 0.6222], ["O", 0.1488, 0.5141, 0.7573], ["O", 0.009, 0.6825, 0.6626], ["Si", 0.3837, 0.8131, 0.674], ["Ti", 0.1528, 0.5832, 0.9425], ["O", 0.0053, 0.4966, 0.9645], ["O", 0.4486, 0.953, 0.6927], ["O", 0.7051, 0.0331, 0.9287], ["O", 0.9319, 0.126, 0.6667], ["O", 0.9203, 0.7771, 0.75], ["Ti", 0.3002, 0.9757, 0.6307], ["O", 0.4899, 0.5296, 0.9642], ["O", 0.7048, 0.3049, 0.6107], ["O", 0.6564, 0.6814, 0.9161], ["O", 0.4726, 0.8158, 0.915], ["O", 0.2572, 0.2408, 0.7111], ["Ti", 0.7471, 0.6347, 0.7423], ["Ti", 0.5721, 0.7924, 0.7116], ["O", 0.7737, 0.1126, 0.6153], ["O", 0.4336, 0.1832, 0.8638], ["O", 0.3482, 0.851, 0.6448], ["O", 0.6865, 0.6413, 0.6583], ["O", 0.0837, 0.0124, 0.9645], ["Ti", 0.8762, 0.0302, 0.6342], ["Si", 0.1443, 0.6281, 0.877], ["O", 0.3088, 0.6888, 0.8724], ["O", 0.2564, 0.1157, 0.9204], ["O", 0.8179, 0.6572, 0.6117], ["O", 0.506, 0.1015, 0.9085]]}, "definitions": "The barrier for holes is the channel's valence edge less the insulator's, and that for electrons is the insulator's conduction edge less the channel's. By our own rule, the glass's valence edge passes over one filled level for every 20 anions, which in oxides usually puts it 0.2 to 0.7 eV under the highest, and with nitrogen can put it further. Its conduction edge passes over up to as many empty levels that are spread over fewer than ten atoms.", "run_times": ["r²SCAN and HSE06 on the channel's crystal (4 atoms): 11 s on 16 vCPUs (Intel Xeon).", "melt, quench and vibrations of the glass with PET-MAD, 6 runs (111 atoms): 844 to 1,694 s each on 4 vCPUs (AMD EPYC, Intel Xeon).", "r²SCAN relaxation of the glass in the DFT code, 6 runs (111 atoms): 128 to 650 s each on 16 vCPUs (AMD EPYC).", "levels of the glass in the DFT code, once with HSE06 and twice with dielectric-dependent PBE0, 6 runs (111 atoms): 292 to 588 s each on 16 vCPUs (AMD EPYC, Intel Xeon).", "melt and quench of the insulator on the channel with PET-MAD, 10 runs (297 atoms): 1,269 to 1,766 s each on 16 vCPUs (AMD EPYC).", "r²SCAN relaxation of the stack in the DFT code, 10 runs (387 atoms): 393 to 1,180 s each on 16 vCPUs (AMD EPYC, Intel Xeon)."]}